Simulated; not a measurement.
{"property": "binding energies and charge levels of a defect pair", "host": "monoclinic ZrO₂", "formula": "ZrO2", "space_group": "P2_1/c", "defect": "Sc on a site of Zr next to Ta on a site of Zr", "symbol": "Sc_Zr–Ta_Zr", "method": "The defects' values and the gaps are calculated by DFT, and not measured. The main ones are the hybrid HSE06's, with PBE0's and r²SCAN's beside them where those were obtained. The program is the DFT code (and for some runs version 0.2.0), a plane-wave PAW code, at 420 eV, with one mean-value k-point in each supercell. In every functional the cell is held at r²SCAN's lattice, and the host's sites and the distances between them are r²SCAN's. At each charge r²SCAN relaxed many starts in the small cell (sites, bonds made or broken, spins and random moves), and the best of those in the main cell. HSE06 then relaxed the best few at the charges that might be stable, with further starts where a carrier might settle on one atom. PBE0, whose gap is wider, relaxed HSE06's lowest states again. Charged cells have Kumagai and Oba's correction (Phys. Rev. B 89, 195205), by our own code, with the static permittivity. Band edges are the perfect crystal's in the same functional, a hybrid's from a coarse mesh plus r²SCAN's change to a fine one, and they aren't shifted to the measured gap. As a check of the size, r²SCAN's lowest structures were relaxed again in the large cell. There is no spin–orbit coupling, dispersion term or vibrational energy. Each run's spin is collinear and fixed. Open shells with no net spin were tried only on dangling bonds in a covalent crystal, or where some moments had turned over by themselves. Holes on separate anions were mostly tried only with parallel spins, so their net spin is undecided.", "known_error": "Against 60 measured levels of pairs, most of them in Si and none a deep one in an oxide, this method's HSE06 missed by 0.09 eV on average and by at most 0.42, so close levels or spins may be in the wrong order, and 14 of the 60 came out metastable or at or beyond a band's edge. Against 18 measured binding energies HSE06 missed by 0.21 eV on average and by at most 0.74, nearly always binding too strongly. Other functionals' values weren't checked against measurements. Levels in wide-gap oxides and nitrides are probably less sure, since they move with the share of exact exchange. The large cell moved about 95% of r²SCAN's levels and bindings by 0.09 eV or less, though it tends to move a layered host's further. Searching 61 defects again, with three times the random moves, found a lower state in HSE06 for 5 of them, by 0.2 to 0.5 eV, and at 7 of 183 stable charges.", "definitions": "The two parts are nearest neighbours of their kinds of site, and an interstitial lies beside its partner or on an atom beside it. A binding energy is the separate parts' energy less the pair's, so it's positive where they attract. At a fixed charge the parts share it in the cheapest way that their counted states allow, which may leave a hole (h⁺) or an electron (e⁻) to the crystal. At a given Fermi level each has its own stable charge, and electrons come and go at that level. A neutral defect is the lowest of its neutral state and its charged ones with their carriers given to the crystal, at the band's edge or self-trapped. Each charge has the lowest sites, shape and spin that were found for it, so a level may join states on unlike sites. Levels are thermodynamic. Stable charges, structures and unlabelled values are HSE06's. A level at or just beyond an edge is of a localised state, and may lie inside the real gap, above all where HSE06's is too narrow. Another functional's values are for the same charges, from its own valence band, and may lie outside its own gap. They're left out where no such state was obtained in it, or its lowest isn't counted. A state isn't counted if a carrier has over 30% of its weight spread on the far half of the atoms, so shallow, hydrogen-like levels are missing, and such a donor or acceptor shows as charged across the gap. Nor is one in which the host breaks down at an extreme charge, by joining its anions with more holes than the parts bring or by further atoms leaving their sites, though most that have a milder charge's shape do count, as do most pairs with v_O at +2. Such states weren't searched in full. A state's energy is its cell's less the perfect cell's, with its electrons exchanged at the valence band's top and no reservoir for its atoms. Its nearest atoms are in Å from its middle. An atom's moment is the spin in its share of the cell, which can be a neighbour's dangling bond's. A small v is a vacancy.", "notes_with_values_in_HSE06_unless_they_name_another_method": ["Some of these results are doubtful; see the notes after them."], "band_gap_eV": {"HSE06": 5.21, "PBE0": 5.97, "r2SCAN": 4.16}, "binding_energies": {"at_fixed_charge": [{"reaction": "Sc_Zr(+1) + Ta_Zr(+1) → Sc_Zr–Ta_Zr(+2)", "doubt": "Undecided, since in HSE06 it would move by -1.1 eV with the rearranged states that aren't counted.", "binding_eV": {"HSE06": -0.02, "PBE0": -0.02}}, {"reaction": "Sc_Zr(0) + Ta_Zr(+1) → Sc_Zr–Ta_Zr(+1)", "binding_eV": {"HSE06": 0.04, "PBE0": 0.04}}, {"reaction": "Sc_Zr(-1) + Ta_Zr(+1) → Sc_Zr–Ta_Zr(0)", "binding_eV": {"HSE06": 0.24, "PBE0": 0.24, "r2SCAN": 0.24, "r2SCAN_in_the_large_cell": 0.24}}, {"reaction": "Sc_Zr(-1) + Ta_Zr(0) → Sc_Zr–Ta_Zr(-1)", "binding_eV": {"HSE06": 0.04, "PBE0": 0.04, "r2SCAN": 0.05, "r2SCAN_in_the_large_cell": 0.05}}], "by_fermi_level_in_HSE06": [{"fermi_level": "the host's own trapped hole's", "reaction": "Sc_Zr(+1) + Ta_Zr(+1) → Sc_Zr–Ta_Zr(+2)", "doubt": "Undecided, since in HSE06 it would move by -2.0 eV with the rearranged states that aren't counted.", "binding_eV": {"HSE06": -0.02}}, {"fermi_level": "mid-gap", "reaction": "Sc_Zr(-1) + Ta_Zr(+1) → Sc_Zr–Ta_Zr(0)", "binding_eV": {"HSE06": 0.24}}, {"fermi_level": "the conduction band's bottom", "reaction": "Sc_Zr(-1) + Ta_Zr(0) → Sc_Zr–Ta_Zr(-1)", "binding_eV": {"HSE06": 0.04}}], "between_neutral_defects_in_HSE06": {"binding_eV": {"HSE06": 4.23}, "with_their_carriers_in_the_crystal": []}, "further_apart_in_r2SCAN": {"charge": 0, "about": "Some pairings beyond nearest neighbours, on the nearest pair's kinds of site, each relaxed once at its spin, with no search. A negative energy means that it's bound more strongly.", "pairings": [{"sites_apart_Å": 4.56, "energy_above_the_nearest_pair_eV": {"r2SCAN": 0.1}}]}}, "stable_charges_in_HSE06": [2, 1, 0, -1], "charge_transition_levels": [{"transition": "(+2/+1)", "above_valence_band_eV": {"HSE06": 0.29, "PBE0": 0.67}, "below_conduction_band_in_HSE06_eV": 4.92}, {"transition": "(+1/0)", "above_valence_band_eV": {"HSE06": 0.38, "PBE0": 0.76}, "below_conduction_band_in_HSE06_eV": 4.83}, {"transition": "(0/-1)", "above_valence_band_eV": {"HSE06": 4.77, "PBE0": 5.16, "r2SCAN": 4.06, "r2SCAN_in_the_large_cell": 4.06}, "below_conduction_band_in_HSE06_eV": 0.44}], "parts_alone": {"Sc_Zr": {"stable_charges_in_HSE06": [1, 0, -1], "charge_transition_levels": [{"transition": "(+1/0)", "above_valence_band_eV": {"HSE06": 0.34, "PBE0": 0.73}, "below_conduction_band_in_HSE06_eV": 4.87}, {"transition": "(0/-1)", "above_valence_band_eV": {"HSE06": 0.58, "PBE0": 0.97, "r2SCAN": 0.08, "r2SCAN_in_the_large_cell": 0.07}, "below_conduction_band_in_HSE06_eV": 4.62}]}, "Ta_Zr": {"stable_charges_in_HSE06": [1, 0], "charge_transition_levels": [{"transition": "(+1/0)", "above_valence_band_eV": {"HSE06": 4.57, "PBE0": 4.96, "r2SCAN": 3.87, "r2SCAN_in_the_large_cell": 3.87}, "below_conduction_band_in_HSE06_eV": 0.64}]}}, "states": [{"method": "HSE06", "charge": 2, "stable_for_fermi_levels_eV": [0.0, 0.29], "net_spin_μB": 2, "structure": "One Sc lies on a 7-fold site of Zr, with 7 O at 2.05 to 2.27 Å. One Ta lies on a 7-fold site of Zr, with 7 O at 1.95 to 2.21 Å. Those two atoms are 3.46 Å apart. Its largest moments, in μB, are 0.85 on O, 0.83 on O and 0.10 on O.", "energy_eV": {"HSE06": -3695.241}, "of_which_Kumagai_Oba_correction_eV": 0.157, "nearest_atoms": ["Sc -0.83 -0.24 -1.50", "Ta 0.83 0.24 1.50", "O 2.01 1.63 0.82", "O 2.46 -0.87 1.77", "O -2.14 -1.68 -0.87", "O 0.24 -1.22 0.17", "O 1.55 0.86 3.33", "O -0.68 1.30 2.43", "O 0.58 -1.40 -2.56", "O -0.24 1.23 -0.07", "O -2.63 0.92 -1.86", "O 0.12 1.32 -2.75", "O -0.24 -1.28 2.71", "O -1.82 -0.95 -3.42"], "next_state_found": {"method": "HSE06", "higher_by_eV": {"HSE06": 0.07}, "net_spin_μB": 2, "structure": "One Sc lies on a 7-fold site of Zr, with 7 O at 2.08 to 2.27 Å. One Ta lies on a 7-fold site of Zr, with 7 O at 1.94 to 2.25 Å. Those two atoms are 3.49 Å apart. Its largest moments, in μB, are 0.84 on O and 0.82 on O."}}, {"method": "HSE06", "charge": 1, "stable_for_fermi_levels_eV": [0.29, 0.38], "net_spin_μB": 1, "structure": "One Sc lies on a 7-fold site of Zr, with 7 O at 2.05 to 2.27 Å. One Ta lies on a 7-fold site of Zr, with 7 O at 1.95 to 2.22 Å. Those two atoms are 3.52 Å apart. Its largest moments, in μB, are 0.84 on O.", "energy_eV": {"HSE06": -3694.954}, "of_which_Kumagai_Oba_correction_eV": 0.006, "nearest_atoms": ["Sc -0.85 -0.26 -1.52", "Ta 0.85 0.26 1.52", "O 2.03 1.65 0.85", "O 2.48 -0.84 1.81", "O 0.26 -1.20 0.22", "O -2.14 -1.66 -0.75", "O -0.66 1.32 2.46", "O 1.58 0.89 3.37", "O 0.64 -1.36 -2.50", "O -0.22 1.24 -0.04", "O -2.60 0.94 -1.79", "O -1.73 -0.89 -3.41", "O -0.22 -1.26 2.75", "O 0.15 1.37 -2.72"], "next_state_found": {"method": "HSE06", "higher_by_eV": {"HSE06": 0.09}, "net_spin_μB": 1, "structure": "One Sc lies on a 7-fold site of Zr, with 7 O at 2.07 to 2.34 Å. One Ta lies on a 7-fold site of Zr, with 7 O at 1.94 to 2.24 Å. Those two atoms are 3.40 Å apart. Its largest moments, in μB, are 0.83 on O."}}, {"method": "HSE06", "charge": 0, "stable_for_fermi_levels_eV": [0.38, 4.77], "net_spin_μB": 0, "structure": "One Sc lies on a 7-fold site of Zr, with 7 O at 2.06 to 2.40 Å. One Ta lies on a 7-fold site of Zr, with 7 O at 1.94 to 2.25 Å. Those two atoms are 3.44 Å apart.", "energy_eV": {"HSE06": -3694.576}, "of_which_Kumagai_Oba_correction_eV": 0, "nearest_atoms": ["Sc 0.21 1.08 -1.32", "Ta -0.21 -1.08 1.32", "O -1.37 0.29 2.05", "O -1.82 -2.22 1.07", "O -0.92 -0.49 -0.47", "O 1.33 -0.08 0.46", "O -1.51 2.17 -1.60", "O 0.44 -2.53 2.66", "O -0.57 0.34 -3.17", "O 0.94 2.53 0.13", "O 1.81 -0.07 -2.26", "O 0.89 -0.09 2.97", "O 0.86 -2.65 0.12", "O 1.35 2.64 -2.52"], "next_state_found": {"method": "HSE06", "higher_by_eV": {"HSE06": 0.03}, "net_spin_μB": 0, "structure": "One Sc lies on a 7-fold site of Zr, with 7 O at 2.06 to 2.40 Å. One Ta lies on a 7-fold site of Zr, with 7 O at 1.95 to 2.24 Å. Those two atoms are 3.60 Å apart."}}, {"method": "HSE06", "charge": -1, "stable_for_fermi_levels_eV": [4.77, 5.21], "net_spin_μB": 1, "structure": "One Sc lies on a 7-fold site of Zr, with 7 O at 2.07 to 2.36 Å. One Ta lies on a 7-fold site of Zr, with 7 O at 2.02 to 2.24 Å. Those two atoms are 3.27 Å apart. Its largest moments, in μB, are 0.64 on Ta.", "energy_eV": {"HSE06": -3689.809}, "of_which_Kumagai_Oba_correction_eV": 0.128, "nearest_atoms": ["Sc 1.23 -0.23 1.06", "Ta -1.23 0.23 -1.06", "O -0.05 1.67 -1.84", "O 0.43 -0.93 -0.83", "O -0.54 0.85 0.75", "O 0.06 -1.74 1.85", "O -2.83 1.32 -0.11", "O -1.85 -1.27 -2.50", "O 2.82 -1.35 0.10", "O 1.94 1.26 2.52", "O -2.31 -1.33 0.13", "O -2.34 1.24 -2.72", "O 2.37 1.35 -0.14", "O 2.42 -1.31 2.78"]}, {"method": "HSE06", "charge": -2, "stable_for_fermi_levels_eV": null, "net_spin_μB": 0, "structure": "One Sc lies on a 7-fold site of Zr, with 7 O at 2.06 to 2.36 Å. One Ta lies on a 7-fold site of Zr, with 7 O at 2.02 to 2.25 Å. Those two atoms are 3.96 Å apart.", "energy_eV": {"HSE06": -3684.377}, "of_which_Kumagai_Oba_correction_eV": 0.368}], "search": {"charges_tried": [-4, -3, -2, -1, 0, 1, 2, 3], "r2SCAN_relaxations_in_the_small_cell": 375, "r2SCAN_relaxations_in_the_main_cell": 34, "HSE06_relaxations": 19}, "host_crystal": {"lattice": "relaxed in r²SCAN", "primitive_cell_Å": ["5.1540 0.0000 -0.0098", "0.0000 5.2256 0.0000", "-0.8618 0.0000 5.2606"], "atoms_Å": ["Zr 0.9036 0.2201 1.5249", "Zr 3.3885 5.0055 3.7259", "Zr 3.8195 2.8328 1.0956", "Zr 0.4727 2.3927 4.1552", "O -0.1904 3.8812 2.7459", "O 4.4826 1.3444 2.5049", "O 4.0516 1.2684 5.1352", "O 0.2405 3.9572 0.1156", "O 1.6574 0.8734 3.4432", "O 2.6348 4.3522 1.8076", "O 2.2039 3.4861 4.4379", "O 2.0883 1.7394 0.8129"], "static_permittivity_in_r2SCAN_xx_yy_zz": [22.5, 21.0, 16.8], "supercells": {"small": {"atoms": 72, "nearest_image_Å": 9.6}, "main": {"atoms": 144, "nearest_image_Å": 12.5, "matrix": [[-1, -2, -1], [1, -2, 1], [-2, 1, 1]], "k_point": [0.23, -0.23, 0.208]}, "large": {"atoms": 288, "nearest_image_Å": 16}}}, "notes_on_the_results": {"notes_with_values_in_HSE06_unless_they_name_another_method": ["Sc_Zr(+1) has a state in which atoms of the host have joined or left their sites to take the further holes, which isn't counted. It would lie under the less positive charges for a Fermi level below 1.00 eV. The state that is given lies 1.08 eV above it.", "Sc_Zr(+2) has a state in which atoms of the host have joined or left their sites to take the further holes, which isn't counted. It would lie under the less positive charges for a Fermi level below 0.79 eV.", "Ta_Zr(+3) has a state in which atoms of the host have joined or left their sites to take the further holes, which isn't counted. It would lie under the less positive charges for a Fermi level below 0.52 eV.", "In HSE06 the host traps a hole by itself, 0.17 eV from the band's edge, so a further one that a defect holds no more than 0.05 eV deeper isn't counted."]}, "run_times": ["search of many r²SCAN relaxations, four at a time, in the small cell, 11 runs (72 atoms): 583 to 1,568 s each on 16 vCPUs (AMD EPYC).", "r²SCAN relaxation, in the main cell, 36 runs: 39 to 394 s each on 8 vCPUs (AMD EPYC, Intel Xeon).", "HSE06 band edges, in the primitive cell (12 atoms): 15 s on 32 vCPUs (AMD EPYC).", "r²SCAN band edges, in the primitive cell, 2 runs (12 atoms): 4 to 33 s each on 32 vCPUs (AMD EPYC).", "HSE06 relaxation, in the main cell, 20 runs: 6 to 34 s each on one H100.", "r²SCAN relaxation, in the large cell, 4 runs: 4 to 9 s each on one H100.", "PBE0 relaxation, in the main cell, 5 runs: 6 to 10 s each on one H100.", "PBE0 band edges, in the primitive cell (12 atoms): 13 s on 32 vCPUs (AMD EPYC)."]}